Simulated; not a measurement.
{"title": "Diffusion of Ni through ZrSi₂, by Zr vacancies", "series": ["Guests in ZrSi₂, on the Zr site", "Ni in silicides, on a metal's site"], "method": "Plane-wave PAW DFT in our DFT code, in a neutral periodic cell of the ideal crystal, of fixed size, at 0 K, with no zero-point energy or spin–orbit coupling. The learned potential PET-MAD-S 1.6 proposed starting structures, and gives none of the values. r²SCAN relaxed them with quicker settings: a 2×2×2 k-mesh, a smearing of 0.2 eV, coarser grids, larger cores for a host's late metals, and plane waves that fade out around 390 eV. r²SCAN's energies are single points at those structures, on a 5×5×5 mesh (interpolated from a coarser one) with that cutoff at 510 eV and a search for lower electronic and magnetic states, and are extrapolated from a smearing of 0.1 eV to none. PBEsol, RPBE and optB86b-vdW gave single points on the coarse mesh, with spin only where r²SCAN has moments and with those structures stretched to each one's own lattice, and take r²SCAN's correction for the mesh.", "search": "The potential found 42 forms and tried 189 paths between them. r²SCAN then made 27 relaxations, screened the saddles that could matter by single points, and made 21 climbing-image elastic bands, from bent starts. No saddle's vibrations were calculated. The search allows one vacancy, within 6.6 Å of the guest, and at most one host atom on a wrong site, so it leaves out clusters of vacancies. This is diffusion through the perfect lattice, while in a real film grain boundaries are often much faster.", "definitions": "The migration barrier is the highest saddle of the lowest path found on which the guest can travel without end, over the defect's lowest form. The pair has to travel as a whole, so the vacancy must also get round the guest, or leave it and come back. A binding energy is positive where the two attract. The activation energies are the highest saddle over the lone guest on its site, with and without the cost of making the vacancy, and hold at low temperature while few guests are paired. But where a vacancy costs less than the binding energy, most guests on these sites are paired in equilibrium, so the one with equilibrium vacancies counts from the pair, and equals the migration barrier. Clusters aren't allowed for. A guest that prefers another sort of site has to pay that difference too. A removed host atom goes to a reservoir at either of two limits. Each is where the host meets that pure element (hexagonal close-packed Zr; diamond-cubic Si) or, if that comes first, where the other element's vacancies cost nothing. Each method has its own limits, which are named as in r²SCAN. These are outer bounds, which ignore antisites, the host's other compounds and any that the guest would form. A relaxation volume is by how much the defect would swell the crystal at a fixed shape (which the bulk modulus also assumes), and directions are on the conventional cell's three axes.", "known_errors": "Against measurements, the main method's activation energies with equilibrium vacancies, taken at a pure element's chemical potential or midway between the two and not at these records' narrower limits, were 51% off on average (2.25 eV, and at worst 101% too high, for Mo in MoSi₂) for 10 cases in TiC, ZrC, NbC, NiAl, MoSi₂, TiSi₂, CoSi₂ and TiN, and 9 were too high. That misses our mark for the values. The other functionals erred alike. The cell's size and the search's limits explain a part. The rest, which wasn't tested, is probably that real samples are off stoichiometry, and diffuse by clusters of defects or along boundaries. So diffusion in a real film may be many decades faster. The barrier wasn't checked apart from the other terms. In tests, a final mesh 1.6 times as dense moved 9 barriers by 0.01 eV on average (0.4% of their size, and 0.03 eV at most), and 21 vacancies' formation energies by 0.03 eV on average (1.4% of their size, and 0.13 eV at most). Cells of twice the size moved 14 barriers by 0.09 eV on average (3.0% of their size, and 0.39 eV at most), and 12 vacancies' formation energies by 0.07 eV on average (2.3% of their size, and 0.29 eV at most). VASP in our DFT code's place moved 7 barriers by 0.01 eV on average (0.3% of their size, and 0.02 eV at most), and 4 vacancies' formation energies by 0.01 eV on average (0.3% of their size, and 0.02 eV at most). The search can miss a lower path or form. Of 53 routes that a test searched again, twice as hard and with other potentials, 4 ended with a saddle or a resting form over 0.1 eV lower, and 2 with one that much higher, by up to 23% of the barrier. Binding energies are less sure in proportion. The denser mesh moved 7 of them by 0.03 eV on average (9% of their size, and 0.06 eV at most), and the larger cells moved 10 by 0.04 eV (10%, and 0.14 eV at most).", "host": {"name": "ZrSi₂", "structure": "ZrSi₂ type (C49)", "space_group": "Cmcm (63)", "r²SCAN lattice constants, Å": [3.688, 14.868, 3.666], "r²SCAN bulk modulus, GPa": 133, "supercell": "120 sites, at least 13.93 Å from their images", "formation energy, eV per atom": {"r²SCAN": -0.66, "PBEsol": -0.76, "RPBE": -0.63, "optB86b-vdW": -0.67}, "r²SCAN mean Bader charges, e": {"Zr": 1.44, "Si": -0.72}, "r²SCAN chemical potentials, in eV from the pure elements'": {"Zr-rich (where Si vacancies cost nothing)": {"Zr": -0.4, "Si": -0.79}, "Si-rich": {"Zr": -1.99, "Si": 0.0}}}, "values": {"migration barrier, eV": {"r²SCAN": 3.72, "PBEsol": 3.9, "RPBE": 3.57, "optB86b-vdW": 3.71}, "vacancy's formation energy, eV": {"against pure Zr": {"r²SCAN": 3.59, "PBEsol": 3.58, "RPBE": 3.28, "optB86b-vdW": 3.44}, "Zr-rich (where Si vacancies cost nothing)": {"r²SCAN": 3.19, "PBEsol": 3.58, "RPBE": 3.05, "optB86b-vdW": 3.44}, "Si-rich": {"r²SCAN": 1.61, "PBEsol": 1.3, "RPBE": 1.39, "optB86b-vdW": 1.43}}, "activation energy with equilibrium vacancies, eV": {"Zr-rich (where Si vacancies cost nothing)": {"r²SCAN": 6.31, "PBEsol": 6.97, "RPBE": 6.2, "optB86b-vdW": 6.72}, "Si-rich": {"r²SCAN": 4.73, "PBEsol": 4.69, "RPBE": 4.54, "optB86b-vdW": 4.71}}, "the path's highest hop that moves the guest": {"in which": "the guest moves 2.14 Å", "its top over the lowest pair, eV": {"r²SCAN": 2.02, "PBEsol": 1.97, "RPBE": 1.77, "optB86b-vdW": 1.84}}, "directions": "That barrier is for travel along [1 0 0] or any equivalent. A vacancy that goes further than 6.6 Å from the guest wasn't tried, and might open more directions at that barrier.", "migration barrier within the (0 1 0) plane or any equivalent (an upper bound), eV": {"r²SCAN": 3.99, "PBEsol": 4.1, "RPBE": 3.71, "optB86b-vdW": 3.84}, "migration barrier in all three dimensions (an upper bound), eV": {"r²SCAN": 5.02, "PBEsol": 5.43, "RPBE": 4.86, "optB86b-vdW": 5.23}}, "rates": {"about": "Each is log₁₀ of a rate in s⁻¹, as ν exp(−E/kT) with that functional's energy. ν is 5.8 THz, the frequency in a sine-shaped well of the limiting hop's r²SCAN height, length and mass. That leaves out the entropy and the number of equivalent hops, which can add two or more decades, and an error of 0.1 eV is 0.75 decades at 400 °C.", "one pair's passages over the highest saddle": {"100 °C": {"r²SCAN": -37.4, "PBEsol": -39.9, "RPBE": -35.5, "optB86b-vdW": -37.3}, "400 °C": {"r²SCAN": -15.1, "PBEsol": -16.4, "RPBE": -14.0, "optB86b-vdW": -15.0}, "800 °C": {"r²SCAN": -4.7, "PBEsol": -5.5, "RPBE": -4.0, "optB86b-vdW": -4.7}}}, "the lowest form, in r²SCAN": {"form": "The guest lies off the sites, 1.96 Å from the nearest. Empty sites: Zr (3.0 Å from the guest), Zr (3.0 Å from the guest).", "guest's nearest atoms' distances, Å": {"Si": [2.19, 2.2, 2.2, 2.21, 2.22]}, "guest's Bader charge, e": -1.24, "guest's Bader volume, Å³": 14.7, "guest's moment, μB": 0.0, "relaxation volume, Å³": -8.1, "atoms around the guest (x y z from it, Å)": "Si 0.35 2.16 0.00; Si 0.08 -0.71 2.08; Si 0.08 -0.71 -2.08; Si -2.06 -0.80 0.00; Si 2.19 -0.34 0.00; Zr 0.01 -2.85 0.00; Zr -1.79 1.39 -1.85; Zr -1.79 1.39 1.85"}, "the highest saddle, in r²SCAN": {"on a hop in which": "an atom of Zr moves 2.18 Å and an atom of Si moves 1.63 Å", "guest's nearest atoms' distances, Å": {"Si": [2.19, 2.22, 2.23, 2.26, 2.31], "Zr": [2.63]}, "guest's Bader charge, e": -1.11, "guest's Bader volume, Å³": 13.7, "guest's moment, μB": 0.0, "relaxation volume, Å³": 1.5, "atoms around the guest (x y z from it, Å)": "Si 0.07 2.19 0.03; Si -2.00 -0.96 -0.01; Si 0.09 -0.78 2.09; Si -0.02 -0.87 -2.09; Si 2.13 0.07 0.88; Zr 1.19 -2.34 -0.13; Zr 1.86 1.19 -1.85; Zr -1.85 1.25 -1.86; Zr -1.85 1.25 1.87"}, "path": {"about": "Energies here are r²SCAN's with the quicker settings, over form A, which is the lowest with the final ones. These hops can be repeated without end, and each round advances the guest by 1.84 Å along [1 0 0] on average.", "forms": {"A": {"energy, eV": 0.0, "form": "The guest lies off the sites, 1.96 Å from the nearest. Empty sites: Zr (3.0 Å from the guest), Zr (3.0 Å from the guest)."}, "B": {"energy, eV": 0.14, "form": "The guest lies off the sites, 1.97 Å from the nearest. Empty sites: Zr (2.9 Å from the guest), Zr (3.0 Å from the guest)."}, "C": {"energy, eV": 3.15, "form": "The guest lies off the sites, 1.99 Å from the nearest. Empty or shared sites: Si (2.0 Å from the guest), Zr (2.9 Å from the guest), Zr (3.0 Å from the guest), Zr (4.7 Å from the guest). An atom of Si lies off the sites, 2.31 Å from the guest. An atom of Zr (2.8 Å from the guest) lies off the sites, 2.53 Å from an atom of Si."}, "D": {"energy, eV": 0.15, "form": "The guest lies off the sites, 1.98 Å from the nearest. Empty sites: Zr (2.9 Å from the guest), Zr (4.7 Å from the guest)."}, "E": {"energy, eV": 0.75, "form": "The guest lies off the sites, 1.02 Å from the nearest. Empty sites: Zr (1.0 Å from the guest), Zr (4.0 Å from the guest)."}}, "hops": [{"from": "B", "to": "C", "in which": "an atom of Zr moves 2.11 Å and an atom of Si moves 1.42 Å", "top, eV": 3.44}, {"from": "C", "to": "D", "in which": "an atom of Zr moves 2.18 Å and an atom of Si moves 1.63 Å", "top, eV": 3.68}, {"from": "D", "to": "E", "in which": "the guest moves 2.48 Å", "top, eV": 1.77}, {"from": "E", "to": "B", "in which": "the guest moves 2.14 Å", "top, eV": 1.96}]}, "run_times": ["r²SCAN relaxation of the perfect supercell, in our DFT code (120 atoms): 83 s on 16 vCPUs (AMD EPYC).", "r²SCAN single points at the full cutoff, on the fine mesh with a search for lower electronic states, and on the coarse mesh, in our DFT code, 12 runs (119 to 120 atoms): 34 to 42 s each on one H100.", "single points in PBEsol, RPBE, optB86b-vdW, in our DFT code, 4 runs (119 to 120 atoms): 10 to 48 s each on one H100.", "relaxations of a reference crystal or molecule in each functional, in our DFT code, 8 runs (1 to 8 atoms): 6 to 105 s each on 8 vCPUs (AMD EPYC, AMD EPYC 9755).", "a search for forms and paths with the learned potential PET-MAD-S 1.6, which only proposes structures (119 atoms): 2,898 s on 8 vCPUs (Intel Xeon).", "a stretch of the search for the lowest path, which is many r²SCAN relaxations and elastic bands, in our DFT code (119 atoms): 476 s on one H100.", "a search for single sites' forms with the learned potential PET-MAD-S 1.6, which only proposes structures, 2 runs (119 to 120 atoms): 200 to 249 s each on 4 vCPUs (AMD EPYC, Intel Xeon).", "r²SCAN relaxations of one site, in our DFT code, 2 runs (119 to 120 atoms): 200 to 412 s each on 8 vCPUs (AMD EPYC, AMD EPYC 9755)."]}